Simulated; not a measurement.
{"formula": "CdAlSbTe", "space_group": "R3m", "property": "surface energy and band edges", "of": {"face": "(0 0 0 1)", "terminations": ["half a plane of Cd, with Sb at 2.77 Å beneath it as cut", "half a plane of Cd, with Te at 1.17 Å beneath it as cut"]}, "method": {"name": "r²SCAN+rVV10 on a slab, with HSE06 for the band edges that are marked so", "program": "dft", "known_error": "We haven't tested such a face's values against measurement."}, "notes": ["The surface stress is rough: in our test on one face of a metal, it went from 0.8 to 1.9 N/m with the mesh and the thickness.", "The cut leaves half of one plane on each side, and a face that ends in a whole plane can have very different values.", "The cut breaks 8.8 Cd–Te (2.82 Å) and 2.9 Cd–Sb (2.77 Å) bonds per nm², for the two new faces together.", "The slab's two sides differ, so its energy and stress are their means, and any pair of numbers is in the order of the terminations.", "The slab is bare and stoichiometric. A learned potential (PET-OMat) chose its cut and starting positions, from which r²SCAN+rVV10 relaxed it, with its middle held. A reconstruction may have been missed.", "The remaining notes are on the crystal's structure and ground state.", "The gap in r²SCAN+rVV10 is typically 20 to 30% too narrow, by our tests.", "With spin–orbit coupling a gap in r²SCAN+rVV10 is usually too narrow, so it needn't be nearer the real one than the gap without."], "caution": "Some of these results are doubtful; see the notes after them.", "values": {"mean_surface_energy_J_per_m2": 0.81, "ionisation_energy_eV": null, "electron_affinity_eV": null, "mean_tensile_surface_stress_averaged_over_directions_N_per_m": 0.6, "outer_atoms_move_out_from_slab_middle_A": [{"Cd": -1.1}, {"Cd": -1.08}]}, "structure": {"cell": {"a": 4.44, "c": 22.177}, "sites": [["Cd", "3a", 0, 0, 0], ["Al", "3a", 0, 0, 0.4946], ["Sb", "3a", 0, 0, 0.1249], ["Te", "3a", 0, 0, 0.614]], "relaxed_in": "r²SCAN+rVV10", "starting_structure": "a calculated one from the Materials Project", "slab": {"atoms": 24, "thickness_A": 22.2, "surface_cell": {"a": 4.44, "b": 7.69, "gamma": 90.0}}}, "ground_state": {"method": "r²SCAN+rVV10", "program": "dft", "energy_above_hull_meV_per_atom": 15, "magnetic_order": "none"}, "notes_on_the_results": {"notes": ["Once relaxed, the slab seems to have an electric field inside, which tilts its levels from one face to the other. So its levels are unreliable, and aren't given as values.", "Relaxing forms new Cd–Sb bonds of 2.97 Å in place of severed ones.", "It moves Cd atoms by up to 2.7 Å, so the values are of a face that has rearranged, and may no longer end as it was cut.", "The slab has no gap, because its faces have states of their own or charge passes between them. Moments or a larger reconstruction could open a gap and lower the energy.", "The values leave out spin–orbit coupling, which takes the crystal's gap from 1.50 to 1.27 eV, and can move both band edges."]}, "run_times": {"this_property": ["The learned potential PET-OMat, first guess at the structure, which DFT may not use (4 atoms): 13 s on 4 vCPUs (Intel Xeon).", "The learned potential PET-OMat, screening and relaxations of candidate slabs, 4 runs (at most 128 atoms): from 35 s (1 face) to 3.4 min (12 faces) on 16 vCPUs (AMD EPYC), summing to 5.8 min.", "r²SCAN+rVV10 relaxation in a fixed cell, 6 runs (cell with vacuum): from 22 s (16 atoms, 16 k-points, 5 steps) to 78 s (24 atoms, 45 k-points, 5 steps) on 16 vCPUs (AMD EPYC), summing to 4.2 min.", "r²SCAN+rVV10 relaxation in a fixed cell (40 atoms, 9 k-points, cell with vacuum, 5 steps): 3.2 min on 4 vCPUs (Intel Xeon 6975P-C).", "r²SCAN+rVV10 single point, 16 runs: from 9 s (4 atoms, 99 k-points) to 4.8 min (24 atoms, 104 k-points, cell with vacuum) on 4 vCPUs, summing to 20 min.", "r²SCAN+rVV10 single point, 9 runs: from 18 s (16 atoms, 28 k-points, cell with vacuum) to 4.4 min (48 atoms, 49 k-points, cell with vacuum) on 16 vCPUs (AMD EPYC), summing to 12 min.", "r²SCAN+rVV10 single point with band energies, 2 runs (cell with vacuum): 72 s (24 atoms, 28 k-points, bands at 35 k-points) and 78 s (40 atoms, 9 k-points, bands at 20 k-points) on 16 vCPUs (AMD EPYC).", "r²SCAN+rVV10 single point with band energies, 2 runs (4 atoms, bands at 1 k-point): 4 s (64 k-points) and 7 s (108 k-points) on 4 vCPUs.", "HSE06 single point (4 atoms, 108 k-points): 13 s on 16 vCPUs (AMD EPYC).", "HSE06 single point, 3 runs (cell with vacuum): from 6.8 min (16 atoms, 15 k-points) to 9.5 min (16 atoms, 16 k-points) on 16 vCPUs (AMD EPYC), summing to 25 min.", "Together these used 15 vCPU-hours.", "These runs were for 5 cuts of its faces together."]}}